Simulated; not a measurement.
{"formula": "YSc6Mg", "space_group": "P-6m2", "property": "relaxed structure and formation energy", "method": {"name": "r²SCAN", "program": "dft", "known_error": "On alloys and other crystals with few anions or none in our tests, it missed measured formation enthalpies by 0.05 eV per atom and volumes by 1.5% on average. Its competing phases and elements may have used any of our builds. Put on one zero, their energies agreed within 0.13 meV per atom in nine of ten, but about one magnetic run in fifty ended in another state."}, "notes": ["A learned potential took the relaxation's first steps, and DFT finished it. No distortion of lower symmetry was looked for, except any that an order of spins or orbitals brings, so the crystal may be unstable against one.", "The hull is built from a list of measured and predicted phases of these elements, in the same method. Most of those were relaxed by a learned potential and then loosely by DFT, which in a few left the potential's cell as it was.", "In our tests the cohesive energies of 22 transition metals missed by 0.4 eV per atom on average, and a compound carries its elements' errors in proportion.", "The states at the Fermi level are averaged over about 0.1 eV.", "A label such as Sc1 counts that element's sites, in the structure's order.", "The formation energy is relative to hcp Y (ferromagnetic in r²SCAN, unlike the real metal; the moments lower that metal by about 40 meV per Y atom), hcp Sc (ferromagnetic in r²SCAN, unlike the real metal; the moments lower that metal by about 40 meV per Sc atom) and hcp Mg.", "Our list of phases has no other structure of this formula, so none was compared.", "r²SCAN can give a metal moments that are too large, or that the real one lacks, and can choose the wrong order."], "structure": {"cell": {"a": 6.66, "c": 5.38}, "sites": [["Y", "1a", 0, 0, 0], ["Sc", "3j", 0.5, 0.5, 0], ["Sc", "3k", 0.8319, 0.1681, 0.5], ["Mg", "1d", "1/3", "2/3", 0.5]], "relaxed_in": "r²SCAN", "before_relaxation": {"source": "a calculated one from the Alexandria database", "space_group": "P-6m2", "cell": {"a": 6.671, "c": 5.249}, "sites": [["Y", "1a", 0, 0, 0], ["Sc", "3j", 0.5025, 0.4975, 0], ["Sc", "3k", 0.8328, 0.1672, 0.5], ["Mg", "1d", "1/3", "2/3", 0.5]]}}, "values": {"formation_energy_eV_per_atom": 0.06, "energy_above_hull_meV_per_atom": 88, "cohesive_energy_eV_per_atom": 3.69, "band_gap_eV": 0.0, "states_at_fermi_level_per_eV_per_atom": 0.88, "unenhanced_sommerfeld_coefficient_mJ_per_K2_per_mol_of_atoms": 2.07, "density_g_per_cm3": 3.08, "volume_Å3_per_atom": 25.83, "magnetic_order": "ferromagnetic", "kind_of_order_is_decided_in_this_method": true, "net_moment_μB_per_formula_unit": 5.29, "dimensions_of_bonding": 3, "is_polar": false, "nearest_neighbours_Å": {"Sc–Sc": 3.3, "Sc–Mg": 3.31, "Y–Sc": 3.32}, "neighbours": {"Y": "12 Sc (6 at 3.32 and 6 at 3.33 Å) [anticuboctahedron]", "Sc1": "8 Sc (4 at 3.30 and 4 at 3.33 Å), 2 Mg at 3.31 Å and 2 Y at 3.33 Å [anticuboctahedron]", "Sc2": "8 Sc (6 at 3.30 and 2 at 3.36 Å), 2 Y at 3.32 Å and 2 Mg at 3.33 Å [anticuboctahedron]", "Mg": "12 Sc (6 at 3.31 and 6 at 3.33 Å) [anticuboctahedron]"}, "lowest_mixture_of_other_formulas": [{"formula": "Sc", "share_of_atoms": 0.75}, {"formula": "YMg", "space_group": "Pm-3m", "share_of_atoms": 0.25, "formation_energy_eV_per_atom": -0.112, "structure_is_from": "the Materials Project"}], "energy_above_that_mixture_meV_per_atom": 88}, "run_times": {"relaxation_and_ground_state": ["The learned potential PET-MAD, first guess at the structure, which DFT may not use (8 atoms): 11 s on 4 vCPUs (AMD EPYC).", "r²SCAN single point, 13 runs (8 atoms): from 10 s (189 k-points, light settings) to 84 s (189 k-points, spin-polarised, light settings) on 4 vCPUs, summing to 6.8 min.", "r²SCAN single point, 6 runs (16 atoms, spin-polarised): from 19 s (108 k-points, light settings) to 49 s (126 k-points, light settings) on 16 vCPUs, summing to 3.4 min.", "r²SCAN relaxation, 3 runs (spin-polarised): from 20 s (8 atoms, 252 k-points, 4 steps) to 46 s (16 atoms, 144 k-points, 5 steps) on 16 vCPUs (AMD EPYC), summing to 1.8 min.", "r²SCAN single point with band energies (8 atoms, 640 k-points, bands at 106 k-points, spin-polarised): 30 s on 16 vCPUs (AMD EPYC).", "Together these used 2.0 vCPU-hours."]}}